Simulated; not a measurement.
{"formula": "BiMnO2Cl", "space_group": "P2_1/m", "property": "band gap", "method": {"name": "HSE06, without phonons or spin–orbit coupling, but for the values that name the coupling", "program": "dft", "known_error": "In our tests on 44 magnetic insulators of 3d metals, HSE06 missed the measured gap, mostly an edge of absorption, by 0.7 eV on average, and was usually too wide."}, "notes": ["Whether the gap is direct is judged in the zone of the magnetic cell, which is twice as large as the crystal's primitive cell and folds its bands.", "Excitations within a partly filled d shell can absorb light far below this gap.", "That is with the moments along c, and is only an estimate, since a magnet's band edges may be other states in the two methods.", "The remaining notes are on the crystal's structure and ground state.", "r²SCAN+U+rVV10 can choose the wrong magnetic order, or give one to a crystal that really has none."], "caution": "The crystal's structure or ground state is in some doubt; see the notes after the results.", "structure": {"cell": {"a": 5.918, "b": 4.069, "c": 7.438, "beta": 81.51}, "sites": [["Bi", "2e", 0.2022, 0.25, 0.1025], ["Mn", "2e", 0.1301, 0.25, 0.6083], ["O", "2e", -0.0042, 0.25, 0.3607], ["O", "2e", 0.9623, 0.25, 0.8963], ["Cl", "2e", 0.5181, 0.25, 0.6895]], "relaxed_in": "r²SCAN+U+rVV10 (U = 1.7 eV on Mn)", "starting_structure": "a calculated one from the Alexandria database"}, "values": {"band_gap_eV": 3.83, "gap_type": "indirect", "least_direct_gap_eV": 3.87, "band_gap_with_spin_orbit_eV": 3.61, "sizes_of_the_largest_moments_within_atomic_spheres_μB": {"Mn": 4.17}}, "ground_state": {"method": "r²SCAN+U+rVV10", "program": "dft", "energy_above_hull_meV_per_atom": 29, "band_gap_eV": 3.0, "band_gap_with_spin_orbit_eV": 2.77, "magnetic_order": "antiferromagnetic"}, "notes_on_the_results": {"notes": ["The gap with spin–orbit coupling is HSE06's, less the 0.22 eV that the coupling takes from the gap in r²SCAN+U+rVV10 on this structure.", "The remaining notes are on the crystal's structure and ground state.", "The crystal's relaxation moved far from the starting structure.", "In its magnetic order, a distortion strains the crystal by up to 0.2% and shifts atoms by up to 0.01 Å, which is averaged out in the structure that is given."]}, "run_times": {"this_property": ["HSE06 single point with band energies (20 atoms, 24 k-points, bands at 8 k-points, spin-polarised): 91 s on 16 vCPUs (Intel Xeon)."]}}